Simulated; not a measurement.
{"series": "Capture at the levels of Ge_Al–N_i in wurtzite AlN", "what_changes": "the charge", "about": "These values are gathered from the members' own records, and the series may have further members that aren't given here. A pair of members is compared in the methods that have both. The methods disagree on it if two put it in opposite orders, each by more than any stated margin, and it's otherwise too close to tell if one is within that margin. Signs are counted likewise. A percentage is null where the mean size is within the margin. Agreement between methods doesn't show that they're right.", "quantities": [{"quantity": "the level above the valence band, in eV", "methods_and_checks": ["DFT, in supercells of 120 to 224 sites, with the screened hybrid HSE06, r²SCAN with 1/ε∞ of exact exchange (DD-r²SCAN), the middle-range hybrid HISS and plain r²SCAN. Each has its own band edges and its own curves, along the line between the two charges' minima. A small v is a vacancy. HSE06's levels passed their lab check, missing 55 measured ones, mostly in Si, Ge and GaN, by 0.13 eV on average (10% of the gap), while HISS's and r²SCAN's failed it. HSE06's differences within a host missed by 0.14 eV, nearly their own mean size, its only three in oxides were about 0.4 eV too shallow, and no gate oxide or silicon nitride was checked."], "members": [{"member": "(+2/+1)", "note": "Its own record has further notes."}, {"member": "(0/-1)", "note": "-1 is never the stable charge.", "HSE06": 4.84, "DD-r²SCAN": 5.35, "HISS": 5.48, "r²SCAN": 4.16}]}, {"quantity": "the mean of the two charges' relaxation energies, in eV", "methods_and_checks": ["DFT, in supercells of 120 to 224 sites, with the screened hybrid HSE06, r²SCAN with 1/ε∞ of exact exchange (DD-r²SCAN), the middle-range hybrid HISS and plain r²SCAN. Each has its own band edges and its own curves, along the line between the two charges' minima. A small v is a vacancy. These missed their lab check: 20 in HSE06, mostly in GaN, were too large by 0.17 eV on average (53% of their mean), as an offset and not a factor, though changes within a host were good to 28%."], "members": [{"member": "(+2/+1)", "note": "Its own record has further notes."}, {"member": "(0/-1)", "note": "-1 is never the stable charge. HSE06's and r²SCAN's rest on an extended curve.", "HSE06": 1.43, "DD-r²SCAN": 1.53, "HISS": 1.56, "r²SCAN": 1.42}]}, {"quantity": "the classical barrier to capturing a hole, in eV, where the level is in the gap and the curves give one under 2.5", "methods_and_checks": ["DFT, in supercells of 120 to 224 sites, with the screened hybrid HSE06, r²SCAN with 1/ε∞ of exact exchange (DD-r²SCAN), the middle-range hybrid HISS and plain r²SCAN. Each has its own band edges and its own curves, along the line between the two charges' minima. A small v is a vacancy. These missed their lab check: half of 16 in HSE06 were 0.12 to 2.3 eV where the measured activation energy is under 0.09, so a high one doesn't show that the real capture is slow."], "members": [{"member": "(+2/+1)", "note": "Its own record has further notes.", "HSE06": 0.0}, {"member": "(0/-1)", "note": "-1 is never the stable charge. HSE06's is over 2.5."}]}]}